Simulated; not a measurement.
{"formula": "BaSnF4", "space_group": "P4/nmm", "property": "point defect", "of": {"defect": "interstitial Sn"}, "method": {"name": "r²SCAN+rVV10 supercell at one k-point, searched from several starting structures in PBEsol, corrected for its size, and set against HSE06's band edges", "program": "VASP 6.6.1, with our DFT code for the band edges and the permittivity, and pydefect 0.10.1 for the correction", "known_error": "This sort of defect wasn't checked systematically, but donors' levels deeper than 0.1 eV were 0.4 eV from measured ones on average, and anion vacancies' 0.6 eV; formation energies were 0.5 eV off for Schottky and Frenkel pairs, nearly all in halides, and a like calculation of neutral oxygen vacancies was 0.8 eV off."}, "notes": ["Charges from +4 to −4 were calculated, in a supercell of 60 atoms whose images lie 9.6 Å apart. There, at one mean-value k-point, away from Γ, VASP relaxed 29 defect structures with PBEsol, and then, with r²SCAN+rVV10, the best at each charge that the defect held. A relaxation stops, often at its first step in the second functional, once it is predicted to gain under 4 meV more in the first or 8 meV in the second, and that gain is counted. One that runs out of steps may have up to 50 meV left. The size correction (after Kumagai and Oba) uses a static permittivity of 8 to 34 by axis.", "Each charge's spin was chosen at a k-point that splits degenerate levels, and in PBEsol unless another came close there, so a higher one may be the true one. Only its likeliest places were calculated, so a lower one may have been missed. Only the nearest neighbours are listed, so longer bonds may be left out.", "The remaining notes are on the crystal's structure and ground state.", "The gap of a halide in r²SCAN+rVV10 is typically 25 to 35% too narrow, by our tests."], "caution": "Some of these results are doubtful; see the notes after them.", "structure": {"origin_choice": 2, "cell": {"a": 4.307, "c": 10.822}, "sites": [["Ba", "2c", 0.25, 0.25, 0.1367], ["Sn", "2c", 0.25, 0.25, 0.6199], ["F", "2a", 0.75, 0.25, 0], ["F", "2c", 0.25, 0.25, 0.8116], ["F", "4f", 0.75, 0.25, 0.3186]], "relaxed_in": "r²SCAN+rVV10", "starting_structure": "a calculated one from the Materials Project"}, "values": {"stable_charges": null, "transition_levels": null, "formation_energy_with_fermi_level_at_valence_band_top_eV": null, "formation_energy_with_fermi_level_in_mid_gap_eV": null}, "ground_state": {"method": "r²SCAN+rVV10", "program": "our DFT code", "energy_above_hull_meV_per_atom": 0, "magnetic_order": "none"}, "notes_on_the_results": {"notes": ["The band edges are HSE06's, by our DFT code, 4.4 eV apart. Aligned by the mean electrostatic potential, HSE06's valence-band top lies 0.43 eV below r²SCAN+rVV10's, and its conduction-band bottom 0.19 eV above r²SCAN+rVV10's, whose gap is 3.78 eV with the supercell's settings. These values leave out spin–orbit coupling, which narrows the ground state's gap by 0.02 eV. Unless it is said below, a deep level stays put while those edges move, so its depth changes by that edge's shift.", "The defect's levels aren't settled, since at a charge of +4, +3, −3 and −4 the whole cell rearranged. Started from the same rearrangement, the perfect supercell gains nothing that matters in PBEsol, so the rearrangement is the defect's own, and reaches too far for this cell.", "The study goes on without counting those runs of the defect, so none of the numbers below is settled. That leaves no calculated state at a charge of −3 and −4, though one there may be stable. It may lie far lower, so any formation energy below may be far too high, and any charge beyond those that were calculated is a guess. As the Fermi level rises through the gap, the defect's charge goes from +4 to +2, then −2. (+4/+2) lies 0.74 eV above the valence-band top and 3.66 eV below the conduction-band bottom. It takes more than one electron at once (negative U), and there the charge +3 lies 0.90 eV higher. (+2/−2) lies 2.90 eV above the valence-band top and 1.50 eV below the conduction-band bottom. It takes more than one electron at once (negative U), and there the charge +1 lies 0.54 eV higher, 0 lies 0.20 eV higher and −1 lies 0.05 eV higher.", "At a charge of +2, it has 5 F at 2.11 to 2.20 Å, and one Ba atom has moved 1.8 Å away from it. At a charge of +4, it has 4 F at 2.03 Å, and one Sn atom has moved 0.7 Å away from it. At a charge of −2, it has 5 Sn at 2.63 to 3.03 Å, 4 F at 3.16 Å and 1 Ba at 3.23 Å, and 4 F atoms have moved 1.0 to 1.1 Å away from it.", "Formation energy, not settled: 2.30 eV with the Fermi level in mid-gap (−3.59 eV at the valence-band top and 0.71 eV at the conduction-band bottom), under the conditions of growth that favour the defect most, with a chemical potential, counted from the element at 0 K, of 0.00 eV for Sn, in equilibrium with elemental Sn. Under the conditions that favour it least, it costs 0.60 eV more. Where the energy is below zero, the defect would form until it had moved the Fermi level.", "At a charge of −2 the defect can capture a hole from the valence-band top, which frees 2.85 eV. Its luminescence isn't settled, since its levels aren't, so these numbers are only for information. The atoms then move, by 3.4 amu^½ Å in mass-weighted distance, and give 0.84 eV to phonons, so the emission peaks at 2.01 eV. Of that relaxation, 0.47 eV is the correction for the cell's size, mostly for the ions' polarisation beyond it. The motion and its forces are only those within the cell. By the forces that set off that motion, the phonons' mean energy is 34 meV, and so the Huang–Rhys factor is 25. That makes the band 0.40 eV wide at half its height in the cold, and 0.52 eV at 300 K. The two states' parabolas cross 1.2 eV up, which is the classical barrier to capture without light. Any error in HSE06's gap passes into these energies. This capture is at the level (−1/−2), 2.85 eV above the valence-band top and 1.55 eV below the conduction-band bottom. That isn't among the levels above, since the state at a charge of −1 misses being stable by 0.05 eV where it comes nearest. In that state, with one unpaired electron and 42% of the atoms' spin on one Sn, it has 5 Sn at 2.64 to 3.10 Å, 4 F at 2.96 to 3.22 Å and 1 Ba at 3.26 Å, and 3 F atoms have moved 0.8 to 1.1 Å away from it.", "At a charge of +4, +3, +1, 0, −2, −3 and −4 at least one starting structure didn't settle, or rearranged the whole cell, and is left out.", "These further numbers aren't settled. States at a charge of +4, +3, −3 and −4 aren't counted, since the whole cell rearranged. If they are counted, then by r²SCAN+rVV10's own states, at +4, +3, +2, +1, 0, −1, −2, −3 and −4, (+4/+2) lies 2.06 eV above the valence-band top, (−2/−4) lies 1.39 eV below the conduction-band bottom, the uncounted state at a charge of +3 misses being stable by 1.07 eV and the uncounted state at a charge of −3 misses being stable by 1.04 eV."]}, "run_times": {"this_property": ["Our DFT code, r²SCAN single point, 2 runs (12 atoms): 11 s (64 k-points) and 20 s (196 k-points) on 4 vCPUs (AMD EPYC).", "Our DFT code, r²SCAN single point with band energies, 5 runs (12 atoms): from 8 s (64 k-points, bands at 4 k-points) to 13 s (64 k-points, bands at 42 k-points) on 4 vCPUs (AMD EPYC), summing to 50 s.", "Our DFT code, HSE06 single point with band energies (12 atoms, 36 k-points, bands at 3 k-points): 40 s on 16 vCPUs (AMD EPYC).", "Our DFT code, r²SCAN DFPT Γ-point phonons, permittivity and Born charges with their ground state (12 atoms, 64 k-points, further k-points of its own for the field's response): 21 s on 16 vCPUs (AMD EPYC).", "pydefect, finite-size charge corrections, 40 runs: 2 to 3 s each on 4 vCPUs (AMD EPYC), summing to 1.9 min.", "Its runs, timed or not, include those on the perfect crystal, and any on an element, but not those behind its hull of competing phases."]}}